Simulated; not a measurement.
{"molecule": "RuI2", "what": "The cross section and rate for the ionisation of ruthenium diiodide by electrons, with its polarisability, in the gas", "formula": "I2Ru", "about": "Each species is calculated as one molecule in vacuum, in its lowest form found. Molecules are chosen to fill series, and some have never been made.", "series": ["The ions of MI2, in the gas", "The ions of RuX2, in the gas", "The ions of RuOₙI2, in the gas", "The ions of Ru(allyl)₂₋ₙIₙ, in the gas", "The ions of RuIₙ, in the gas", "The ions of RuI2(CO)ₙ, in the gas"], "method": {"structure": "The lowest form found of the neutral, a quintet, from starts that the learned potential OrbMol-v2 proposed. It was relaxed in ωB97X-D3(BJ), in PySCF.", "cross_section": "The binary-encounter-Bethe (BEB) model of Kim and Rudd (Phys. Rev. A 50, 3954), a formula with no fitted constant, on the binding and kinetic energies of Hartree–Fock orbitals from PySCF 2.15.1. Those are in def2-TZVP. The level with the largest share (100%) of the orbital that ωB97X-D3(BJ)'s ion lacks is moved to ωB97M-V's vertical ionisation energy, as is any that lies above that, and the others keep Hartree–Fock's energies, which are often too deep. The rates depend strongly on those levels, so they're rougher than the peak. It's the total over all the ions that a collision gives, but leaves out excitation followed by autoionisation. Orbitals of like energies are listed together. Atoms beyond Ne have that basis uncontracted, and SBKJC core potentials, after Huo and Kim (Chem. Phys. Lett. 319, 576). Ionisation from those cores is left out.", "on_G₀W₀'s_levels": "The same sum, on ωB97X-D3(BJ)'s orbitals in that basis, with their binding energies from PySCF's G₀W₀ (density-fitted, by analytic continuation), and with no level moved. Each estimates a band of the photoelectron spectrum, without spin–orbit coupling, though beyond about 20 eV a real band often breaks up into satellites. Levels that DFT puts deeper than 40 eV only keep DFT's energies, and are marked so. A level's make-up is Löwdin's, in the free atoms' orbitals. Each spin has levels of its own, which only roughly stand for the ion's multiplets.", "dipole_and_polarisability": "ωB97M-V without its VV10 term, in PySCF, with all electrons in x2c-TZVPPall and diffuse functions. The polarisability is the electronic part alone, from the dipole in small static fields."}, "checks_against_measurements": ["On 1 measured peak cross section of a transition metal's compound, BEB on Hartree–Fock's levels is off by 0.30 Å² (2.0%), but that is too few to judge. BEB on G₀W₀'s levels is off by 9.7%.", "The rates, and the cross sections away from the peak, aren't checked.", "On 23 measured first photoelectron bands of transition metals' compounds (mostly closed shells), G₀W₀ is off by a mean of 0.25 eV (2.6%) and at most 0.7 eV, which passes the limit of 5% that was set beforehand. Their deeper levels aren't checked.", "On 16 measured polarisabilities (of hydrides, halides, three metallocenes and OsO4), ωB97M-V is off by a mean of 0.31 Å³ (3.6%), which passes the limit of 6% that was set beforehand, as do its trends. It had no case like this one, so this counts as unchecked."], "doubts": ["Some of these results are doubtful; see the notes after them."], "vertical_ionisation_energy_eV": {"ωB97M-V": 9.29, "PBE0-D3(BJ)": 8.84, "r²SCAN-D4": 8.64, "B2GP-PLYP-D3(BJ)": 8.76, "CCSD(T)": 8.91}, "Hartree–Fock_orbitals_[binding_eV,kinetic_eV,electrons]": [[9.9, 17.9, 2], [10.2, 12.4, 2], [10.6, 12.5, 2], [10.6, 14.4, 2], [11.0, 15.9, 2], [11.1, 21.5, 1], [12.7, 19.0, 1], [12.9, 69.4, 1, "moved to the ionisation energy"], [15.5, 71.3, 1], [16.6, 72.3, 1], [17.1, 59.1, 1], [17.3, 68.7, 2], [24.0, 11.0, 3], [24.6, 13.0, 1], [59.0, 60.8, 3], [66.6, 60.0, 2], [68.1, 60.6, 1], [87.3, 37.6, 1], [93.9, 37.2, 1]], "BEB_cross_section_Å²": {"10 eV": 0.0418, "12 eV": 1.58, "15 eV": 4.5, "20 eV": 8.25, "30 eV": 12.4, "50 eV": 14.8, "70 eV": 14.7, "100 eV": 13.7, "200 eV": 10.3, "500 eV": 5.8, "1000 eV": 3.47}, "its_peak": {"eV": 57, "Å²": 14.9}, "BEB_rate_coefficient_for_Maxwellian_electrons_m³_per_s": {"kT = 2 eV": {"value": 7.3e-16, "with_the_methods'_highest_and_lowest_ionisation_energies": [7.3e-16, 7.6e-16]}, "kT = 3 eV": {"value": 5.4e-15, "with_the_methods'_highest_and_lowest_ionisation_energies": [5.4e-15, 5.6e-15]}, "kT = 5 eV": {"value": 3.1e-14, "with_the_methods'_highest_and_lowest_ionisation_energies": [3.1e-14, 3.1e-14]}, "kT = 10 eV": {"value": 1.3e-13, "with_the_methods'_highest_and_lowest_ionisation_energies": [1.3e-13, 1.3e-13]}}, "on_G₀W₀'s_levels": {"G₀W₀_levels_[binding_eV,kinetic_eV,electrons,make-up]": [[9.4, 25.4, 2, "87% I 5p"], [9.6, 67.2, 1, "100% Ru 4d"], [9.7, 12.6, 2, "98% I 5p"], [10.0, 31.5, 1, "49% I 5p, 26% Ru 4d"], [10.3, 12.9, 2, "99% I 5p"], [10.3, 16.1, 1, "98% I 5p"], [10.3, 20.0, 2, "76% I 5p, 23% Ru 4d"], [10.6, 16.1, 1, "98% I 5p"], [11.5, 69.0, 1, "100% Ru 4d"], [12.0, 23.0, 1, "68% I 5p, 22% Ru 4d"], [12.3, 70.2, 1, "100% Ru 4d"], [12.8, 58.4, 2, "87% Ru 4d"], [13.5, 46.6, 1, "63% Ru 4d, 30% I 5p"], [20.8, 11.3, 3, "94% I 5s"], [21.3, 11.7, 1, "84% I 5s"], [53.4, 60.7, 3, "100% Ru 4p", "DFT's"], [56.7, 60.6, 3, "100% Ru 4p", "DFT's"], [77.2, 37.6, 1, "99% Ru 4s", "DFT's"], [80.0, 37.6, 1, "99% Ru 4s", "DFT's"]], "BEB_cross_section_Å²": {"10 eV": 0.199, "12 eV": 2.14, "15 eV": 5.44, "20 eV": 9.58, "30 eV": 14.2, "50 eV": 16.8, "70 eV": 16.7, "100 eV": 15.5, "200 eV": 11.6, "500 eV": 6.54, "1000 eV": 3.9}, "its_peak": {"eV": 57, "Å²": 16.9}, "BEB_rate_coefficient_for_Maxwellian_electrons_m³_per_s": {"kT = 2 eV": 9.6e-16, "kT = 3 eV": 6.7e-15, "kT = 5 eV": 3.6e-14, "kT = 10 eV": 1.5e-13}, "agreement": "Its first level, at 9.38 eV, is within 1% of ωB97M-V's vertical ionisation energy without its spin–orbit shift. Its peak is 13% above that on Hartree–Fock's levels, and its rate at kT = 3 eV is 24% above theirs."}, "in_ωB97M-V": {"dipole_moment_D": 0.0, "mean_polarisability_Å³": 17.8}, "atoms_in_ωB97X-D3(BJ)_Å": "Ru 0.000 0.000 0.000; I -2.137 0.517 1.265; I 2.137 -0.517 -1.265", "notes_on_the_results": {"doubts": ["ωB97M-V is 0.38 eV from CCSD(T) for the vertical ionisation energy, so the main value is unsure."]}, "run_times": ["ωB97X-D3(BJ) relaxations of a neutral species, with its vibrations, and its single points in four functionals and with spin–orbit coupling, and its ions at that structure, its Hartree–Fock orbitals and its dipole in small fields, in PySCF (3 atoms): 1,109 s on 4 vCPUs (AMD EPYC).", "ωB97X-D3(BJ) single points of a neutral and its cation, with the neutral's Hartree–Fock orbitals and G0W0 levels, in PySCF (3 atoms): 107 s on 4 vCPUs (Intel Xeon)."]}